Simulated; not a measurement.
{"formula": "TlCuZrSe3", "space_group": "Cmcm", "property": "electric field gradients and quadrupole couplings", "method": {"name": "r²SCAN", "program": "dft", "known_error": "In our tests on 74 crystals, 83 quadrupole couplings of various elements lay typically 10% from the measured ones, and within 25% four times in five, though small ones can be far off."}, "notes": ["The gradients are for atoms at rest. Vzz is the tensor's principal value of largest size. A coupling is the size of eQVzz/h, for the isotope's tabulated quadrupole moment Q (Stone, IAEA, INDC(NDS)-0833, 2021). A site's number counts its element's sites in the structure's order.", "Spin–orbit coupling is left out, which can move the gradients at and beside Tl. In our tests it moved some heavy elements' by next to nothing, and Bi's in Bi₂Se₃ by over half.", "We haven't compared a gradient at Tl with measurement, so the known error doesn't cover it.", "The remaining notes are on the crystal's structure and ground state.", "r²SCAN puts Cu's and Ag's filled d levels too high, so such a compound's gap is typically 0.6 to 1.1 eV too narrow, and can close."], "caution": "Some of these results are doubtful; see the notes after them.", "values": {"sites": {"Tl": {"Vzz_1e21_V_per_m2": -3.55, "asymmetry": 0.25}, "Cu": {"Vzz_1e21_V_per_m2": 0.88, "asymmetry": 0.04, "Vzz_axis": "along c", "isotope": "63Cu", "quadrupole_coupling_size_MHz": 4.7, "highest_NQR_line_MHz": 2.35}, "Zr": {"Vzz_1e21_V_per_m2": 2.37, "asymmetry": 0.84, "isotope": "91Zr", "quadrupole_coupling_size_MHz": 10.1, "highest_NQR_line_MHz": 2.74}, "Se1": {"Vzz_1e21_V_per_m2": -3.78, "asymmetry": 0.42}, "Se2": {"Vzz_1e21_V_per_m2": 5.98, "asymmetry": 0.12}}}, "structure": {"cell": {"a": 3.872, "b": 14.686, "c": 10.185}, "sites": [["Tl", "4c", 0, 0.2509, 0.25], ["Cu", "4c", 0, 0.5356, 0.25], ["Zr", "4a", 0, 0, 0], ["Se", "4c", 0, 0.9341, 0.25], ["Se", "8f", 0, 0.3749, 0.552]], "relaxed_in": "r²SCAN", "starting_structure": "a calculated one from the Materials Project"}, "ground_state": {"method": "r²SCAN", "program": "dft", "energy_above_hull_meV_per_atom": 0, "magnetic_order": "none"}, "notes_on_the_results": {"notes": ["By Löwdin's projections, Cu's d orbitals hold 9.75 electrons, and dxy + dx²−y² − (dxz + dyz)/2 − dz² is +0.05, with z along the axis of Vzz. These counts move charge from anions to cations, so they compare only between sites with like neighbours, and to about 0.03 electron. A positive imbalance makes Vzz more positive, but uneven p orbitals, which aren't counted, often outweigh it.", "Where the asymmetry is near 1, Vzz's sign and axis say little."]}, "run_times": {"this_property": ["r²SCAN single point with electric field gradients (12 atoms, 144 k-points): 19 s on 4 vCPUs (AMD EPYC).", "r²SCAN single point (12 atoms, 144 k-points): 39 s on 4 vCPUs (AMD EPYC).", "Together these used 3.9 vCPU-minutes."]}}